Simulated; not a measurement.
{"formula": "V3O5F3", "space_group": "Cc", "property": "band gap and magnetic moments under pressure", "method": {"name": "r²SCAN+U (U = 1 eV on V), from cells of slightly less and more volume with the shape and atoms relaxed, at 0 K", "program": "dft", "known_error": "In our tests of r²SCAN on nine mostly stiff crystals without moments, the gap's dE/d ln V was on average 1.0 eV from the measured one and its dE/dP 7 meV per GPa, though a soft crystal's error per GPa can be many times that, and those tests say nothing of a magnet's slopes."}, "notes": ["The remaining notes are on the crystal's structure and ground state.", "r²SCAN+U can choose the wrong magnetic order, or give one to a crystal that really has none.", "A U can give moments to a compound with one d electron that really has none, as it does the metal SrVO₃, and VO₂, whose ions really pair."], "caution": "Some of these results are doubtful; see the notes after them.", "structure": {"cell": {"a": 8.929, "b": 11.259, "c": 4.896, "beta": 90.89}, "sites": [["V", "4a", 0, 0.0711, 0], ["V", "4a", 0.0096, 0.4044, 0.5169], ["V", "4a", 0.2591, 0.1656, 0.5048], ["O", "4a", 0.1326, 0.0645, 0.6372], ["O", "4a", 0.1361, 0.3035, 0.6058], ["O", "4a", 0.3872, 0.1706, 0.8126], ["O", "4a", 0.3974, 0.073, 0.3171], ["O", "4a", 0.4019, 0.4527, 0.7761], ["F", "4a", 0.1177, 0.46, 0.2017], ["F", "4a", 0.1458, 0.1793, 0.151], ["F", "4a", 0.3854, 0.3032, 0.35]], "relaxed_in": "r²SCAN+U (U = 1 eV on V)", "starting_structure": "a calculated one from the Materials Project"}, "values": {"gap_slope_with_pressure_meV_per_GPa": -10.9, "gap_slope_with_log_volume_eV": 0.68, "least_direct_gap_slope_with_log_volume_eV": 0.19, "log_moment_slope_with_log_volume": -0.23, "hydrostatic_bulk_modulus_GPa": 62.4}, "ground_state": {"method": "r²SCAN+U", "program": "dft", "energy_above_hull_meV_per_atom": 60, "band_gap_eV": 0.64, "magnetic_order": "ferromagnetic", "kind_of_order_is_decided_in_this_method": false}, "notes_on_the_results": {"notes": ["With 2% less and more volume (steps of 0.02 in ln V), and the shape and atoms relaxed, in the same magnetic order, the pressure changes by +1.35 and −1.15 GPa, which is a bulk modulus of 62.4 GPa. Each 1% of volume changes a by 0.29%, b by 0.42% and c by 0.29%, and the angles too.", "The r²SCAN+U gap changes by −12 meV when squeezed and by +15 meV when stretched, so dE/d ln V is 0.68 eV and dE/dP is −10.9 meV per GPa.", "The least direct gap changes by −2 meV when squeezed and by +5 meV when stretched, so its dE/d ln V is 0.19 eV and its dE/dP is −3.0 meV per GPa. The two sides differ, so that slope is rough.", "The integral of the spin density's size, which is 0.25 μB per atom, changes by +0.56% when squeezed and by −0.37% when stretched, so d ln m/d ln V is −0.23. The net moment doesn't change.", "A slope of under 1 eV in the volume is within the method's error, so even its sign is unsure.", "The remaining notes are on the crystal's structure and ground state.", "Another structure of this formula, one from Alexandria in space group Cc too but with its atoms arranged differently, lies 13 meV per atom below the crystal.", "The magnetic order is undecided, since the lowest states are too close to rank with confidence.", "The gap depends on the order: in r²SCAN+U and on the same k-points, another state, with opposed spins and no net moment, has a gap that is 0.15 eV wider."]}, "run_times": {"this_property": ["r²SCAN+U relaxation in a fixed cell, 9 runs (22 atoms, 180 k-points, spin-polarised): from 45 s (2 steps) to 5.3 min (8 steps) on 16 vCPUs, summing to 19 min.", "r²SCAN+U single point with band energies, 3 runs (22 atoms, 180 k-points, bands at 39 k-points, spin-polarised): 27 to 33 s each on 16 vCPUs (AMD EPYC), summing to 89 s.", "Together these used 5.5 vCPU-hours."]}}